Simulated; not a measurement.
{"formula": "CsS3", "space_group": "P-1", "property": "relaxed structure and formation energy", "method": {"name": "r²SCAN+rVV10", "program": "dft"}, "notes": ["The hull is built from a list of measured and predicted phases of these elements, in the same method. Most of those were relaxed by a learned potential and then loosely by DFT, which in a few left the potential's cell as it was.", "A label such as Cs1 counts that element's sites, in the structure's order.", "A crystal with this formula and space group has been made, but this one began from another, predicted structure, and needn't have the same arrangement of atoms.", "The formation energy is relative to bcc Cs and orthorhombic S₈.", "The gap in r²SCAN+rVV10 is typically 20 to 30% too narrow, by our tests."], "caution": "Some of these results are doubtful; see the notes after them.", "structure": {"cell": {"a": 6.061, "b": 8.544, "c": 9.773, "alpha": 88.23, "beta": 91.06, "gamma": 84.38}, "sites": [["Cs", "2i", 0.2247, 0.253, -0.0381], ["Cs", "2i", 0.4622, 0.2733, 0.525], ["S", "2i", 0.1317, 0.6403, 0.7257], ["S", "2i", -0.0143, 0.1418, 0.374], ["S", "2i", 0.0634, 0.538, 0.3214], ["S", "2i", 0.1534, 0.9891, 0.2438], ["S", "2i", 0.2993, 0.5635, 0.1797], ["S", "2i", 0.5225, 0.9656, 0.7607]], "relaxed_in": "r²SCAN+rVV10", "before_relaxation": {"source": "a calculated one from the Open Quantum Materials Database", "space_group": "P-1", "cell": {"a": 5.191, "b": 9.205, "c": 11.706, "alpha": 83.6, "beta": 78.93, "gamma": 88.64}, "sites": [["Cs", "2i", 0.1438, 0.2745, 0.014], ["Cs", "2i", 0.3478, 0.2591, 0.6251], ["S", "2i", 0.0956, 0.7404, 0.6557], ["S", "2i", 0.1149, 0.0577, 0.3625], ["S", "2i", 0.1238, 0.4416, 0.3526], ["S", "2i", 0.2569, 0.9728, 0.2051], ["S", "2i", 0.2813, 0.5454, 0.1915], ["S", "2i", 0.3564, 0.9808, 0.8508]]}}, "values": {"formation_energy_eV_per_atom": -0.665, "energy_above_hull_meV_per_atom": 22, "cohesive_energy_eV_per_atom": 3.17, "band_gap_eV": 1.68, "gap_is_direct": false, "least_direct_gap_eV": 1.77, "density_g_per_cm3": 3.02, "volume_Å3_per_atom": 31.46, "magnetic_order": "none", "dimensions_of_bonding": 3, "is_polar": false, "nearest_neighbours_Å": {"S–S": 2.03, "Cs–S": 3.43}, "neighbours": {"Cs1": "10 S at 3.49 to 3.96 Å [2 more S at 4.41 Å]", "Cs2": "10 S at 3.43 to 3.78 Å [2 more S at 4.12 to 4.17 Å]", "S1 and S4": "2 S at 2.04 to 2.13 Å (109 to 112° apart) and 3 Cs at 3.57 to 3.96 Å", "S2": "2 S at 2.06 and 2.13 Å (112° apart) and 2 Cs at 3.52 and 3.62 Å", "S3": "2 S at 2.03 and 2.08 Å (112° apart) and 4 Cs at 3.58 to 3.78 Å", "S5 and S6": "1 S at 2.03 to 2.04 Å and 4 Cs at 3.43 to 3.69 Å"}, "shortest_distances_of_other_pairs_Å": {"Cs–Cs": 3.96}, "lowest_mixture_of_other_formulas": [{"formula": "Cs2S5", "space_group": "P2_12_12_1", "share_of_atoms": 0.875, "formation_energy_eV_per_atom": -0.779, "structure_is_from": "the Materials Project"}, {"formula": "S", "share_of_atoms": 0.125}], "energy_above_that_mixture_meV_per_atom": 16}, "measured": ["Measured: density 3.076 g/cm³ (triclinic).", "Measured: volume 30.64 Å³/atom (diffraction)."], "notes_on_the_results": {"notes": ["DFT reaches this structure both by itself and after a learned potential has taken the relaxation's first steps. No distortion of lower symmetry was looked for, except any that an order of spins or orbitals brings, so the crystal may be unstable against one.", "The crystal's relaxation moved far from the starting structure.", "The crystal lies 22 meV per atom above another structure of this formula, a measured one (COD 2310719) in space group P-1 too but with its atoms arranged differently. That structure has a formation energy of −0.687 eV per atom and 30.1 Å³ per atom, and is listed with 16 atoms in its primitive cell. On its own mesh of k-points, that structure's gap is 1.8 eV in r²SCAN+rVV10.", "No moments survive from a start with parallel spins.", "The band gap is indirect, from the zone-boundary point k = (0, 0.5, 0.5) to Γ. The least direct gap lies at Γ. Here k is in the reciprocal axes of the conventional cell."], "on_the_method": {"known_error": "On compounds with a large volume per atom in our tests, it missed measured formation enthalpies by 0.06 eV per atom and volumes by 1.7% on average. Its competing phases and elements may have used any of our builds. Put on one zero, their energies agreed within 0.13 meV per atom in nine of ten, but about one magnetic run in fifty ended in another state."}}, "run_times": {"relaxation_and_ground_state": ["The learned potential PET-MAD, first guess at the structure, which DFT may not use (16 atoms): 10 s on 4 vCPUs (AMD EPYC).", "r²SCAN+rVV10 single point, 3 runs (16 atoms): from 12 s to 16 s (both of those: 20 k-points, spin-polarised) on 16 vCPUs (Intel Xeon), summing to 40 s.", "r²SCAN+rVV10 relaxation, 4 runs (16 atoms): from 3 s (24 k-points, 2 steps) to 54 s (20 k-points, 22 steps) on 16 vCPUs, summing to 1.9 min.", "r²SCAN+rVV10 single point with band energies, 2 runs (16 atoms, 24 k-points): 4 s (bands at 14 k-points) and 16 s (bands at 85 k-points) on 16 vCPUs.", "Together these used 47 vCPU-minutes."]}}